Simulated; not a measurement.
{"formula": "In3Sn2", "space_group": "Immm", "property": "Mössbauer parameters", "of": {"nucleus": "119Sn"}, "method": {"name": "r²SCAN", "program": "dft", "known_error": "In our tests its isomer shifts missed 27 measured ones by 0.12 mm/s on average, and its splittings were typically a quarter off, and too large for tin(II)."}, "notes": ["The parameters are for atoms at rest. The splitting has the sign of eQVzz, for the excited nucleus's tabulated quadrupole moment Q of −132 mb (Stone, IAEA, INDC(NDS)-0833, 2021).", "The isomer shift is against CaSnO₃ or SnO₂, from the density at the nucleus by a straight line that is fitted to measured shifts. How well it ranks similar crystals hasn't been tested.", "Spin–orbit coupling is left out, which can move the gradients at and beside In and Sn. In our tests it moved some heavy elements' by next to nothing, and Bi's in Bi₂Se₃ by over half.", "The remaining notes are on the crystal's structure and ground state.", "r²SCAN puts grey tin, the reference for Sn, about 0.1 eV per atom too far below white tin, the metal (against the real difference in Mehl et al., arXiv:2010.07168). So a metal's formation energy can be about 0.1 eV too high for each Sn atom, as our fit to measured intermetallics also finds, with a wide scatter. That changes its energy above the hull only where elemental Sn is a competing phase."], "structure": {"cell": {"a": 3.207, "b": 5.271, "c": 15.901}, "sites": [["In", "2a", 0, 0, 0], ["In", "4i", 0, 0, 0.1966], ["Sn", "4i", 0, 0, 0.3978]], "relaxed_in": "r²SCAN", "starting_structure": "a calculated one from the Alexandria database"}, "values": {"sites": {"Sn": {"isomer_shift_mm_per_s": 2.85, "quadrupole_splitting_mm_per_s": -0.33, "Vzz_1e21_V_per_m2": 4.0, "asymmetry": 0.07, "Vzz_axis": "along b"}}}, "ground_state": {"method": "r²SCAN", "program": "dft", "energy_above_hull_meV_per_atom": 90, "magnetic_order": "none"}, "notes_on_the_results": {"notes": ["By Löwdin's projections, Sn's valence shell holds 1.61 s and 2.27 p electrons, of which the p orbital along the axis of Vzz holds 0.73 electrons, and the two across it 0.77 each on average. These counts move charge from anions to cations, so they compare only between sites with like neighbours, and to about 0.03 electron. So small an imbalance says little about the gradient. In a few test crystals an s electron was worth about +3.6 mm/s of shift, and a p electron −0.4."]}, "run_times": {"this_property": ["r²SCAN single point with electric field gradients (5 atoms, 3,200 k-points): 15 s on 16 vCPUs (Intel Xeon).", "r²SCAN single point with electric field gradients (5 atoms, 1,620 k-points): 15 s on 4 vCPUs (AMD EPYC).", "r²SCAN single point (5 atoms, 675 k-points): 28 s on 4 vCPUs (AMD EPYC).", "Together these used 6.9 vCPU-minutes."]}}